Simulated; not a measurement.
{"formula": "HfGeAs", "space_group": "P4/nmm", "property": "relaxed structure and formation energy", "method": {"name": "r²SCAN", "program": "dft", "known_error": "On compounds other than oxides and halides in our tests, it missed measured formation enthalpies by 0.06 eV per atom and volumes by 1.6% on average. Its competing phases and elements may have used any of our builds. Put on one zero, their energies agreed within 0.13 meV per atom in nine of ten, but about one magnetic run in fifty ended in another state."}, "notes": ["A learned potential took the relaxation's first steps, and DFT finished it. No distortion of lower symmetry was looked for, except any that an order of spins or orbitals brings, so the crystal may be unstable against one.", "The values with spin–orbit coupling rest on a further run, with no atom moved. All the others leave it out.", "The hull is built from a list of measured and predicted phases of these elements, in the same method. Most of those were relaxed by a learned potential and then loosely by DFT, which in a few left the potential's cell as it was.", "In our tests the cohesive energies of 22 transition metals missed by 0.4 eV per atom on average, and a compound carries its elements' errors in proportion.", "The states at the Fermi level are averaged over about 0.1 eV.", "The formation energy is relative to hcp Hf, diamond Ge and black As (not its usual form).", "Our list of phases has no other structure of this formula, so none was compared."], "values": {"formation_energy_eV_per_atom": -0.713, "energy_above_hull_meV_per_atom": 54, "cohesive_energy_eV_per_atom": 5.08, "band_gap_eV": 0.0, "states_at_fermi_level_per_eV_per_atom": 0.31, "unenhanced_sommerfeld_coefficient_mJ_per_K2_per_mol_of_atoms": 0.73, "density_g_per_cm3": 9.78, "volume_Å3_per_atom": 18.45, "magnetic_order": "none", "formation_energy_with_spin_orbit_eV_per_atom": -0.714, "band_gap_with_spin_orbit_eV": 0.0, "states_at_fermi_level_with_spin_orbit_per_eV_per_atom": 0.31, "dimensions_of_bonding": 3, "is_polar": false, "nearest_neighbours_Å": {"Ge–Ge": 2.59, "Hf–As": 2.75}, "neighbours": {"Hf": "5 As (4 at 2.75 and 1 at 2.87 Å), 4 Ge at 2.89 Å and 4 Hf at 3.66 Å", "Ge": "4 Ge at 2.59 Å and 4 Hf at 2.89 Å", "As": "5 Hf (4 at 2.75 and 1 at 2.87 Å) [AsHf₅ square pyramid]"}, "lowest_mixture_of_other_formulas": [{"formula": "HfAs", "space_group": "P6_3/mmc", "share_of_atoms": 0.667, "formation_energy_eV_per_atom": -1.151, "structure_is_from": "the Materials Project"}, {"formula": "Ge", "share_of_atoms": 0.333}], "energy_above_that_mixture_meV_per_atom": 54}, "structure": {"origin_choice": 2, "cell": {"a": 3.657, "c": 8.279}, "sites": [["Hf", "2c", 0.25, 0.25, 0.2701], ["Ge", "2a", 0.75, 0.25, 0], ["As", "2c", 0.25, 0.25, 0.6172]], "relaxed_in": "r²SCAN", "before_relaxation": {"source": "a calculated one from the Alexandria database", "space_group": "P4/nmm", "origin_choice": 2, "cell": {"a": 3.681, "c": 8.296}, "sites": [["Hf", "2c", 0.25, 0.25, 0.2687], ["Ge", "2a", 0.75, 0.25, 0], ["As", "2c", 0.25, 0.25, 0.6149]]}}, "notes_on_the_results": {"notes": ["Through its 5 As, Hf shares edges with 8 Hf, and corners with 4 Hf (Hf–As–Hf 140°). That count leaves out Ge.", "No lower state came from starting with parallel spins."]}, "run_times": {"relaxation_and_ground_state": ["The learned potential PET-MAD, first guess at the structure, which DFT may not use (6 atoms): 13 s on 4 vCPUs (AMD EPYC).", "r²SCAN single point, 5 runs (6 atoms): from 4 s (294 k-points, light settings) to 9 s (294 k-points, spin-polarised, light settings) on 4 vCPUs, summing to 34 s.", "r²SCAN relaxation (6 atoms, 384 k-points, 6 steps): 13 s on 4 vCPUs (Intel Xeon).", "r²SCAN relaxation (6 atoms, 768 k-points, 4 steps): 10 s on 16 vCPUs (AMD EPYC).", "r²SCAN single point with band energies (6 atoms, 384 k-points, bands at 198 k-points): 14 s on 4 vCPUs (Intel Xeon).", "r²SCAN single point with density of states (6 atoms, 216 k-points, 1,728-point k-mesh for the density of states): 13 s on 4 vCPUs (Intel Xeon).", "r²SCAN+SOC single point with density of states (6 atoms, 216 k-points, 1,728-point k-mesh for the density of states): 14 s on 16 vCPUs (AMD EPYC).", "Together these used 12 vCPU-minutes."]}}